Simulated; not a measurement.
{"formula": "MgSnAs2", "space_group": "I-42d", "property": "point defect", "of": {"defect": "Al on Mg's site"}, "method": {"name": "HSE06 supercell at one k-point, with the atoms held where r²SCAN+rVV10 left them after a search in PBEsol, and corrected for its size", "program": "VASP 6.6.1, with our DFT code for the band gap and the permittivities, and pydefect 0.10.1 for the correction", "known_error": "Twenty donors' levels were 0.13 eV from measured ones on average, but the eight deeper than 0.1 eV were 0.3 off and the worst 1.2."}, "notes": ["Charges from +1 to −1 were calculated, in a supercell of 48 atoms whose images lie 11.3 Å apart. There, at one mean-value k-point, away from Γ, VASP relaxed eight defect structures with PBEsol, and then, with r²SCAN+rVV10, the best at each charge that the defect held. A relaxation stops, often at its first step in the second functional, once it is predicted to gain under 4 meV more in the first or 8 meV in the second, and that gain is counted. One that runs out of steps may have up to 50 meV left. The size correction (after Kumagai and Oba) uses a static permittivity of 11.7 to 12.5 by axis.", "Only the nearest neighbours are listed, so longer bonds may be left out.", "A shallow level's depth isn't the hybrid's own, since the model takes its mass and permittivity from the study in r²SCAN."], "caution": "Some of these results are doubtful; see the notes after them.", "values": {"host_band_gap_eV": 1.3, "stable_charges": [1, 0], "transition_levels": [{"charges": "+1/0", "above_valence_band_eV": 1.29, "below_conduction_band_eV": 0.01, "kind": "shallow donor"}]}, "structure": {"cell": {"a": 6.072, "c": 11.871}, "sites": [["Mg", "4a", 0, 0, 0], ["Sn", "4b", 0, 0, 0.5], ["As", "8d", 0.2499, 0.25, 0.125]], "relaxed_in": "r²SCAN+rVV10", "starting_structure": "a calculated one from the Materials Project"}, "ground_state": {"method": "r²SCAN+rVV10", "program": "our DFT code", "energy_above_hull_meV_per_atom": 0, "magnetic_order": "none"}, "notes_on_the_results": {"notes": ["VASP then ran HSE06 on two of the defect's structures and on the perfect cell, with the atoms held. Those are the states that were stable in r²SCAN or might become so, and the hybrid hasn't tested any other charge. The valence-band top is the perfect cell's highest level, moved by r²SCAN's step from its k-point to the true top, and the gap of 1.3 eV is HSE06's by our DFT code. These values leave out spin–orbit coupling, which narrows the ground state's gap by 0.07 eV.", "As the Fermi level rises through the gap, the defect's charge goes from +1 to 0. (+1/0) is shallow: no deeper state of its electron was found, and a hydrogen-like model with a calculated band mass of 0.11 free-electron masses binds it by roughly 0.011 eV. No negative state was found to be stable in the gap.", "Counting from the valence-band top, the study from r²SCAN+rVV10's energies, in the same gap, has (+1/0) shallow, about 0.011 eV from the conduction-band bottom by a hydrogen-like model.", "At a charge of +1, it has 4 As at 2.50 Å, where Mg had 4 As at 2.61 Å.", "At a charge of −1 the extra electrons spread widely from each of the search's usual starting structures that settled in PBEsol, whose conduction band lies too low. So three distorted starting structures were relaxed again at a k-point where that band lies 0.16 eV higher. The lowest structure that kept those electrons localised gave no such state back at the usual k-point, with its atoms held. A DX centre isn't ruled out.", "The remaining notes are on the crystal's structure and ground state.", "At its size, the gap in r²SCAN+rVV10 is typically 20 to 40% too narrow, by our tests, and can be under half the real one."]}, "run_times": {"this_property": ["Our DFT code, r²SCAN single point, 2 runs (8 atoms): 5 s (75 k-points) and 12 s (200 k-points) on 4 vCPUs.", "Our DFT code, r²SCAN single point with band energies, 3 runs (8 atoms): from 8 s (5×5×5 k-mesh, bands at 4 k-points) to 23 s (75 k-points, bands at 49 k-points) on 4 vCPUs, summing to 48 s.", "Our DFT code, HSE06 single point with band energies (8 atoms, 75 k-points, bands at 2 k-points): 52 s on 16 vCPUs (AMD EPYC).", "Our DFT code, r²SCAN DFPT Γ-point phonons, permittivity and Born charges with their ground state (8 atoms, 5×5×5 k-mesh, 9×9×9 k-mesh for the density and further k-points of its own for the field's response): 73 s on 16 vCPUs (AMD EPYC).", "pydefect, finite-size charge corrections, 14 runs: 2 to 3 s each on 4 vCPUs (AMD EPYC), summing to 34 s.", "Its runs, timed or not, include those on the perfect crystal, and the semilocal search for the defect's structures."]}}